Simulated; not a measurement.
{"formula": "Ca4Ta2O9", "space_group": "P2_1/c", "property": "band gap under pressure", "method": {"name": "r²SCAN, from cells of slightly less and more volume with the shape and atoms relaxed, at 0 K", "program": "dft", "known_error": "In our tests of r²SCAN on nine mostly stiff crystals without moments, the gap's dE/d ln V was on average 1.0 eV from the measured one and its dE/dP 7 meV per GPa, though a soft crystal's error per GPa can be many times that."}, "notes": ["The slopes leave out spin–orbit coupling, which can change them.", "The remaining notes are on the crystal's structure and ground state.", "In a wide-gap oxide of Ti, V, Nb, Ta, Mo or W, the gap in r²SCAN is typically 0 to 15% below the measured edge of absorption, by our tests."], "caution": "Some of these results are doubtful; see the notes after them.", "structure": {"cell": {"a": 9.807, "b": 5.519, "c": 17.046, "beta": 124.04}, "sites": [["Ca", "2a", 0, 0, 0], ["Ca", "2d", 0.5, 0, 0.5], ["Ca", "4e", 0.0463, 0.0196, 0.395], ["Ca", "4e", 0.2855, 0.5033, 0.7709], ["Ca", "4e", 0.3773, 0.0183, 0.0715], ["Ta", "4e", 0.174, 0.5079, 0.3358], ["Ta", "4e", 0.3322, 0.5105, 0.1641], ["O", "4e", 0.0458, 0.699, 0.7498], ["O", "4e", 0.1226, 0.6154, 0.4238], ["O", "4e", 0.172, 0.1702, 0.5533], ["O", "4e", 0.1979, 0.7039, 0.6293], ["O", "4e", 0.2236, 0.0923, 0.735], ["O", "4e", 0.2638, 0.2103, 0.4038], ["O", "4e", 0.378, 0.6783, 0.3987], ["O", "4e", 0.4434, 0.6183, 0.1069], ["O", "4e", 0.48, 0.2089, 0.2176]], "relaxed_in": "r²SCAN", "starting_structure": "a calculated one from the Materials Project"}, "values": {"gap_slope_with_pressure_meV_per_GPa": 7.9, "gap_slope_with_log_volume_eV": -1.12, "least_direct_gap_slope_with_log_volume_eV": -0.86, "hydrostatic_bulk_modulus_GPa": 141}, "ground_state": {"method": "r²SCAN", "program": "dft", "energy_above_hull_meV_per_atom": 0, "band_gap_eV": 4.52, "band_gap_with_spin_orbit_eV": 4.47, "magnetic_order": "none"}, "notes_on_the_results": {"notes": ["With 2% less and more volume (steps of 0.02 in ln V), and the shape and atoms relaxed, the pressure changes by +2.97 and −2.67 GPa, which is a bulk modulus of 141 GPa. Each 1% of volume changes a by 0.34%, b by 0.32% and c by 0.37%, and the angles too.", "The r²SCAN gap changes by +19 meV when squeezed and by −26 meV when stretched, so dE/d ln V is −1.12 eV and dE/dP is 7.9 meV per GPa.", "The least direct gap changes by +19 meV when squeezed and by −16 meV when stretched, so its dE/d ln V is −0.86 eV and its dE/dP is 6.1 meV per GPa.", "A slope of under 1 eV in the volume is within the method's error, so even its sign is unsure."]}, "run_times": {"this_property": ["r²SCAN relaxation in a fixed cell, 7 runs (60 atoms, 60 k-points): from 36 s (1 step) to 87 s (5 steps) on 16 vCPUs (AMD EPYC), summing to 8.3 min.", "r²SCAN single point with band energies, 3 runs (60 atoms, 16 k-points): from 38 s (bands at 38 k-points) to 42 s (bands at 48 k-points) on 16 vCPUs (AMD EPYC), summing to 2.0 min.", "Together these used 2.7 vCPU-hours."]}}